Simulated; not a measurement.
{"formula": "C24H16Au2N8Pt", "space_group": "P-1", "property": "orbital make-up of the electronic states", "method": {"name": "r²SCAN+rVV10, with Löwdin's projections of the states", "program": "our DFT code", "known_error": "In our tests on 61 crystals, our DFT code and VASP agreed within 0.05 eV on a centre and 1 point on a share nine times in ten, but another choice of orbitals often changes a share by 10 to 60% of itself, and typically moves a centre by 0.1 eV, or by 0.3 for an early metal's d and 0.7 for a metal's p."}, "notes": ["Our DFT code projects the states on free atoms' orbitals, made orthogonal by Löwdin's method, and our own script averages over energy, so counts and shares are approximate.", "A shell's centre is the mean energy of the middle 80% of its filled states, over all its element's atoms, and its marks are the means around their 10% and 90% points. Its count includes its share of the bonds, so a formally empty shell has one too.", "What a shell has below the lowest energy that is counted, as in the 2s bands of N, O and F, is left out, so its count can be short.", "Energies are from the valence-band top, and states are counted down to −12 eV. A shell may have gaps between its marks, so its centre is a mean and needn't be a level. Weight in a distant band can pull a mark far out, and the centre too.", "The shares of the highest filled and the lowest empty state are means over any states that are degenerate with them. Those within 0.3 eV can differ, since a flatter band nearby can outweigh that state.", "The rest of the states lies in shells that aren't named, such as most elements' outer s, or in no orbital, as between the atoms. Most metals' empty p shells aren't projected on, so their neighbours' counts and shares take in part of that weight.", "These states are calculated without spin–orbit coupling, which would split Au 5d and Pt 5d."], "caution": "The crystal's structure or ground state is in some doubt; see the notes after the results.", "structure": {"cell": {"a": 6.924, "b": 9.207, "c": 9.148, "alpha": 75.03, "beta": 77.1, "gamma": 79.98}, "sites": [["Pt", "1a", 0, 0, 0], ["Au", "2i", 0.3429, 0.0211, 0.161], ["C", "2i", 0.0908, 0.3007, 0.7852], ["C", "2i", 0.1322, 0.3949, 0.6404], ["C", "2i", 0.1579, 0.0884, 0.6797], ["C", "2i", 0.1809, 0.3339, 0.5115], ["C", "2i", 0.1966, 0.1781, 0.532], ["C", "2i", 0.202, 0.924, 0.7178], ["C", "2i", 0.2485, 0.7162, 0.9206], ["C", "2i", 0.2621, 0.2427, 0.129], ["C", "2i", 0.2881, 0.8377, 0.6111], ["C", "2i", 0.3405, 0.6256, 0.8191], ["C", "2i", 0.3553, 0.6859, 0.6624], ["C", "2i", 0.3934, 0.7983, 0.2316], ["N", "2i", 0.0957, 0.1512, 0.8042], ["N", "2i", 0.1738, 0.8604, 0.8716], ["N", "2i", 0.1963, 0.3686, 0.1249], ["N", "2i", 0.4022, 0.669, 0.2874], ["H", "2i", 0.0564, 0.3452, 0.8876], ["H", "2i", 0.1249, 0.5148, 0.6315], ["H", "2i", 0.2128, 0.4053, 0.3966], ["H", "2i", 0.2372, 0.673, 0.0434], ["H", "2i", 0.2428, 0.1268, 0.4336], ["H", "2i", 0.3062, 0.8887, 0.4888], ["H", "2i", 0.3989, 0.5096, 0.8635], ["H", "2i", 0.423, 0.617, 0.5802]], "relaxed_in": "r²SCAN+rVV10", "starting_structure": "a measured one from the Crystallography Open Database"}, "values": {"filled_shells": {"Pt 5d": {"electrons_per_atom": 8.4, "centre_eV": -2.47, "lower_mark_eV": -6.6, "upper_mark_eV": -0.6}, "Au 5d": {"electrons_per_atom": 9.5, "centre_eV": -2.68, "lower_mark_eV": -5.4, "upper_mark_eV": -1.3}, "C 2p": {"electrons_per_atom": 2.7, "centre_eV": -4.98, "lower_mark_eV": -9.2, "upper_mark_eV": -1.8}, "N 2p": {"electrons_per_atom": 3.5, "centre_eV": -3.95, "lower_mark_eV": -8.4, "upper_mark_eV": -1.6}, "H 1s": {"electrons_per_atom": 0.7, "centre_eV": -6.18, "lower_mark_eV": -9.9, "upper_mark_eV": -3.7}}, "shares_within_0.3_eV_of_the_valence_band_top_percent": {"Pt 5d": 36, "Au 5d": 25, "N 2p": 6, "C 2p": 5, "the rest": 28}, "shares_within_0.3_eV_of_the_conduction_band_bottom_percent": {"C 2p": 69, "N 2p": 24, "the rest": 7}, "shares_of_the_highest_filled_state_percent": {"Pt 5d": 28, "Au 5d": 27, "N 2p": 7, "C 2p": 6, "the rest": 32}, "shares_of_the_lowest_empty_state_percent": {"C 2p": 69, "N 2p": 23, "the rest": 7}}, "ground_state": {"method": "r²SCAN+rVV10", "program": "our DFT code", "energy_above_hull_meV_per_atom": 256, "magnetic_order": "none"}, "notes_on_the_results": {"notes": ["The remaining notes are on the crystal's structure and ground state.", "In our tests on crystals of molecules, so narrow a gap in r²SCAN+rVV10 was typically 25 to 40% narrower than HSE06's."]}, "run_times": {"this_property": ["Our DFT code, r²SCAN+rVV10 single point with density of states (51 atoms, 36 k-points, 441-point k-mesh for the density of states): 2.4 min on 16 vCPUs (AMD EPYC)."]}}